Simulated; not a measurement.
{"material": "amorphous SiO₂/largely crystalline HfO₂ with an oxide layer of 75% Mg and 25% La", "family": "dipole layers between amorphous silica and largely crystalline hafnia", "design": {"dopant": "La", "codopant": "Mg", "share": 75}, "added_cations_1e14_per_cm2": {"La": 1.81, "Mg": 5.44}, "method": "Learned potentials made this structure. NEP89 quenched the two films, and PET-MAD relaxed them, and then, with every mass set to 25 u, melted the middle of the stack at 5000 K, held it at 3200 K for 4.5 ps, cooled it to 1400 K in 9 ps and then to 100 K, and relaxed it. r²SCAN at 500 eV (PAW, Γ point, dipole correction) then relaxed it for up to 12 steps, towards 0.12 eV/Å. Atoms tagged 0 stayed where the potentials put them, and those tagged 2 moved as one body. The undoped stacks' and crystalline oxides' values were calculated beforehand in the DFT code, with the same PAW files. A threshold shift is the vacuum step of a blank, which is the same stack with a layer of HfO₂, less this stack's.", "check_against_measurements": "This method missed its check: for six elements, differences between mean shifts were 0.32 V off, where 0.25 was allowed and predicting no change gives 0.44. That supports a large change's direction, and not its size. The other quantities are unchecked.", "limits": "There is no silicon channel, gate metal or fixed charge, and the layer was put at the interface by hand. The potentials have no explicit long-range electrostatics. PET-MAD's energies favour large dipoles more than r²SCAN's do, so it probably exaggerates differences between layers. The slab's free faces can set its gap. The melt's height is fixed by an assumed volume for each oxide, which the added thickness mostly repeats.", "note": "This is one small glass. Its step scatters from glass to glass by 0.6 to 1.2 V, depending on the layer, so only the mean of many is a prediction. A state's shares are as the DFT code divides it among the atoms, and another division would give other shares.", "zero_of_the_shifts": "The blank only adds HfO₂ to HfO₂, which should shift nothing, yet its vacuum step lies 0.26 ± 0.05 V from that of the stack with no layer, for an unknown cause. So the zero of these shifts is unsure by about that much, and those from the blank were mostly more negative than the measured ones.", "threshold_shift_of_all_cells_V": {"mean": -0.414, "standard_error": 0.083, "cells": 127, "mean_from_the_stack_with_no_layer": -0.152}, "r2SCAN": {"vacuum_step_hafnia_less_silica_eV": -3.426, "slab_gap_eV": 2.71, "highest_filled_state_shares": {"O": 0.95, "Si": 0.03, "Hf": 0.0, "La": 0.0, "Mg": 0.02}, "lowest_empty_state_shares": {"O": 0.43, "Si": 0.0, "Hf": 0.43, "La": 0.09, "Mg": 0.05}, "threshold_shift_V": 1.04, "largest_force_left_eV_per_angstrom": 0.113, "dopants": {"La": {"effective_coordination_number": 6.16, "oxygen_bond_angstrom": 2.458, "share_of_its_oxygens_on_Si": 0.57, "share_of_its_oxygens_on_Hf": 0.71}, "Mg": {"effective_coordination_number": 3.78, "oxygen_bond_angstrom": 2.022, "share_of_its_oxygens_on_Si": 0.52, "share_of_its_oxygens_on_Hf": 0.67}}, "Si_O_Si_bridges": 37, "oxygens_on_one_Si": 22, "O_O_bonds": 0}, "structure_from_the_learned_potentials": {"cell_angstrom": [10.5, 10.5, 29.0], "elements": "O Si Si Si O O O Si O O O Si Si O Si O Si Si Si O Si O O Si O O O Si Si O O O O O Si O O Si O O Si O O O O Si O O Si O O O O Si O Si O O O Si Si O O Si O O O O O O O O Hf O O Hf O O O O Hf O O Hf Hf O Hf O O O Hf O Hf O O O O O Hf O Hf O O O Hf O O Hf O O Hf Hf O O Hf O O O O Hf Hf O O O O Hf O Hf O O Hf O O O Hf O O O Hf O Hf O O Hf La Mg Mg O O O Mg Mg O O O O Mg La O O Mg", "tags": "11100011111001000110111001011001110001011000001100101011000001110010000121212211121221122211111221212111221211112122221122111122221211222222112111111111111111111", "positions_angstrom": [[5.387, 0.955, 16.098], [6.497, 3.213, 12.16], [6.422, 7.366, 9.414], [1.159, 3.825, 6.201], [6.919, 7.622, 6.217], [6.469, 1.469, 6.438], [10.137, 4.086, 10.083], [0.095, 2.66, 10.721], [1.617, 9.511, 13.329], [2.663, 1.341, 12.749], [3.701, 9.734, 11.528], [8.874, 3.632, 6.526], [10.361, 4.846, 8.702], [9.14, 9.24, 13.576], [3.841, 4.795, 6.005], [1.033, 4.197, 7.788], [7.846, 0.888, 7.116], [7.116, 1.001, 10.212], [4.612, 9.776, 10.171], [4.77, 3.497, 5.606], [9.653, 4.553, 16.659], [7.745, 0.124, 11.367], [7.309, 10.356, 17.869], [8.081, 8.376, 7.1], [1.217, 0.791, 8.438], [7.054, 2.601, 10.735], [1.856, 8.238, 7.618], [2.232, 4.823, 14.087], [0.394, 0.06, 9.599], [8.982, 2.022, 6.82], [10.392, 9.069, 9.07], [8.882, 5.739, 12.69], [7.539, 2.721, 13.332], [0.257, 5.706, 16.556], [2.26, 1.358, 7.335], [3.602, 4.779, 7.604], [3.718, 9.927, 8.828], [2.325, 10.371, 12.12], [2.317, 4.683, 5.412], [5.054, 2.605, 12.541], [5.385, 9.99, 15.322], [7.567, 8.204, 8.66], [1.594, 2.268, 6.186], [10.159, 4.002, 5.575], [4.715, 6.122, 5.683], [6.066, 3.047, 6.489], [6.444, 4.85, 12.32], [5.412, 8.373, 10.176], [0.318, 7.854, 8.094], [0.245, 6.421, 8.868], [1.268, 10.26, 10.918], [8.157, 9.908, 6.559], [3.936, 9.951, 14.645], [4.162, 3.597, 8.546], [9.931, 1.308, 10.06], [7.434, 6.133, 12.09], [7.372, 3.883, 5.965], [3.384, 2.216, 8.147], [7.768, 0.681, 8.701], [3.17, 9.232, 7.452], [5.41, 7.195, 6.693], [4.156, 3.937, 10.086], [7.199, 6.475, 10.518], [7.709, 8.566, 13.975], [5.585, 6.609, 8.208], [2.811, 0.039, 6.559], [5.516, 0.602, 10.115], [9.612, 7.793, 6.973], [8.996, 4.578, 7.849], [4.389, 8.449, 6.761], [5.712, 3.369, 8.061], [6.978, 7.505, 12.959], [4.352, 10.426, 23.159], [9.195, 4.547, 18.228], [5.824, 10.428, 21.774], [3.119, 0.149, 19.502], [3.059, 8.684, 23.531], [8.344, 6.926, 21.58], [6.635, 3.277, 18.017], [9.995, 3.044, 16.164], [0.183, 10.316, 14.724], [8.347, 3.427, 21.581], [4.896, 7.261, 19.131], [4.352, 3.427, 23.162], [6.936, 5.18, 22.065], [2.119, 7.181, 17.673], [0.602, 1.683, 17.231], [5.819, 6.928, 21.772], [0.253, 1.676, 23.582], [0.252, 8.678, 23.584], [5.865, 1.386, 18.02], [7.047, 6.678, 17.742], [8.11, 3.263, 19.381], [7.109, 1.514, 19.908], [1.808, 5.228, 19.988], [3.098, 10.428, 21.573], [5.5, 8.676, 23.587], [2.158, 8.749, 19.801], [9.604, 3.427, 23.162], [2.896, 3.886, 15.222], [1.685, 5.181, 22.06], [1.847, 1.688, 19.992], [7.362, 8.683, 19.873], [5.56, 8.672, 16.264], [1.689, 1.679, 22.058], [0.568, 6.93, 21.769], [2.327, 6.409, 14.542], [6.939, 1.677, 22.067], [4.192, 2.0, 18.972], [9.909, 8.87, 18.933], [9.414, 3.259, 13.951], [6.107, 8.541, 18.202], [5.824, 3.428, 21.775], [7.199, 5.065, 19.982], [1.688, 8.68, 22.057], [0.573, 10.429, 21.768], [0.25, 5.178, 23.584], [5.497, 5.178, 23.588], [9.417, 1.289, 14.326], [2.802, 3.475, 19.381], [9.602, 6.928, 23.161], [8.35, 10.421, 21.581], [1.668, 3.336, 17.785], [1.479, 1.218, 15.446], [2.79, 4.63, 12.604], [8.597, 10.421, 19.37], [3.096, 3.43, 21.577], [9.606, 10.425, 23.161], [8.31, 5.18, 23.535], [8.313, 1.68, 23.536], [0.972, 8.905, 17.622], [3.056, 5.183, 23.531], [3.848, 4.978, 18.421], [10.15, 10.388, 16.746], [6.937, 8.678, 22.065], [3.092, 6.937, 21.575], [0.571, 3.43, 21.769], [3.06, 1.68, 23.53], [4.349, 6.929, 23.16], [5.5, 1.677, 23.587], [3.005, 6.819, 19.395], [4.863, 10.077, 18.735], [8.31, 8.677, 23.538], [3.298, 3.061, 11.605], [8.899, 6.741, 19.331], [7.245, 6.253, 15.899], [2.717, 8.382, 14.57], [10.126, 2.729, 12.247], [1.997, 0.1, 17.846], [8.53, 4.883, 15.495], [2.219, 5.135, 16.781], [5.776, 5.372, 18.642], [1.683, 2.594, 10.567], [0.984, 8.559, 15.628], [0.59, 4.552, 14.042], [9.524, 1.715, 18.836], [7.982, 0.706, 13.121], [10.284, 6.751, 14.305], [8.165, 7.721, 15.268], [6.7, 9.875, 14.263], [3.238, 1.603, 14.661]]}, "structure_after_r2SCAN": {"cell_angstrom": [10.5, 10.5, 29.0], "elements": "O Si Si Si O O O Si O O O Si Si O Si O Si Si Si O Si O O Si O O O Si Si O O O O O Si O O Si O O Si O O O O Si O O Si O O O O Si O Si O O O Si Si O O Si O O O O O O O O Hf O O Hf O O O O Hf O O Hf Hf O Hf O O O Hf O Hf O O O O O Hf O Hf O O O Hf O O Hf O O Hf Hf O O Hf O O O O Hf Hf O O O O Hf O Hf O O Hf O O O Hf O O O Hf O Hf O O Hf La Mg Mg O O O Mg Mg O O O O Mg La O O Mg", "tags": "11100011111001000110111001011001110001011000001100101011000001110010000121212211121221122211111221212111221211112122221122111122221211222222112111111111111111111", "positions_angstrom": [[5.459, 0.449, 16.246], [6.577, 2.981, 12.234], [6.442, 7.325, 9.403], [1.159, 3.825, 6.201], [6.919, 7.622, 6.217], [6.469, 1.469, 6.438], [10.194, 4.062, 10.084], [0.098, 2.617, 10.71], [1.672, 9.224, 13.29], [2.679, 1.116, 12.784], [3.693, 9.586, 11.49], [8.874, 3.632, 6.526], [10.361, 4.846, 8.702], [9.179, 8.812, 13.646], [3.841, 4.795, 6.005], [1.033, 4.197, 7.788], [7.846, 0.888, 7.116], [7.146, 0.878, 10.221], [4.621, 9.704, 10.152], [4.77, 3.497, 5.606], [9.708, 4.04, 16.723], [7.762, -0.072, 11.334], [7.381, 9.741, 17.952], [8.081, 8.376, 7.1], [1.217, 0.791, 8.438], [7.134, 2.448, 10.794], [1.856, 8.238, 7.618], [2.293, 4.456, 14.148], [0.401, 0.042, 9.593], [8.982, 2.022, 6.82], [10.392, 9.069, 9.07], [8.932, 5.7, 12.601], [7.58, 2.412, 13.422], [0.273, 5.238, 16.729], [2.26, 1.358, 7.335], [3.602, 4.779, 7.604], [3.718, 9.927, 8.828], [2.321, 10.177, 12.104], [2.317, 4.683, 5.412], [5.121, 2.39, 12.588], [5.428, 9.535, 15.401], [7.567, 8.204, 8.66], [1.594, 2.268, 6.186], [10.159, 4.002, 5.575], [4.715, 6.122, 5.683], [6.066, 3.047, 6.489], [6.561, 4.617, 12.369], [5.438, 8.32, 10.18], [0.318, 7.854, 8.094], [0.245, 6.421, 8.868], [1.238, 10.184, 10.935], [8.157, 9.908, 6.559], [4.012, 9.554, 14.663], [4.162, 3.597, 8.546], [9.923, 1.27, 10.06], [7.436, 5.96, 12.043], [7.372, 3.883, 5.965], [3.384, 2.216, 8.147], [7.768, 0.681, 8.701], [3.17, 9.232, 7.452], [5.41, 7.195, 6.693], [4.159, 3.867, 10.108], [7.151, 6.353, 10.494], [7.736, 8.164, 14.041], [5.585, 6.609, 8.208], [2.811, 0.039, 6.559], [5.523, 0.535, 10.16], [9.612, 7.793, 6.973], [8.996, 4.578, 7.849], [4.389, 8.449, 6.761], [5.712, 3.369, 8.061], [6.903, 7.248, 12.98], [4.482, 9.787, 23.246], [9.218, 3.946, 18.284], [5.955, 9.788, 21.861], [3.166, -0.492, 19.574], [3.19, 8.044, 23.618], [8.475, 6.286, 21.667], [6.69, 2.666, 18.147], [10.077, 2.53, 16.25], [0.246, 9.883, 14.711], [8.478, 2.787, 21.668], [4.983, 6.655, 19.195], [4.483, 2.787, 23.249], [7.067, 4.54, 22.153], [2.22, 6.626, 17.746], [0.658, 1.128, 17.295], [5.95, 6.288, 21.859], [0.384, 1.037, 23.669], [0.383, 8.038, 23.672], [5.931, 0.774, 18.155], [7.11, 6.089, 17.756], [8.194, 2.645, 19.459], [7.212, 0.882, 20.008], [1.904, 4.612, 20.08], [3.229, 9.788, 21.661], [5.63, 8.036, 23.674], [2.257, 8.117, 19.947], [9.735, 2.787, 23.25], [2.972, 3.526, 15.294], [1.816, 4.542, 22.147], [1.924, 1.061, 20.085], [7.454, 8.056, 19.939], [5.569, 8.195, 16.328], [1.82, 1.039, 22.146], [0.699, 6.29, 21.856], [2.377, 6.052, 14.513], [7.07, 1.037, 22.154], [4.251, 1.366, 19.084], [9.974, 8.261, 18.895], [9.485, 2.831, 14.017], [6.17, 7.944, 18.244], [5.955, 2.788, 21.862], [7.294, 4.451, 20.072], [1.819, 8.04, 22.145], [0.704, 9.789, 21.856], [0.381, 4.539, 23.672], [5.628, 4.539, 23.675], [9.543, 0.87, 14.217], [2.888, 2.855, 19.459], [9.732, 6.288, 23.249], [8.481, 9.781, 21.669], [1.758, 2.752, 17.867], [1.551, 0.754, 15.515], [2.847, 4.255, 12.674], [8.678, 9.794, 19.429], [3.227, 2.79, 21.665], [9.737, 9.785, 23.248], [8.441, 4.54, 23.623], [8.444, 1.04, 23.624], [1.025, 8.313, 17.562], [3.187, 4.544, 23.618], [3.947, 4.361, 18.543], [10.2, 9.874, 16.726], [7.068, 8.038, 22.152], [3.223, 6.297, 21.663], [0.702, 2.79, 21.857], [3.191, 1.04, 23.618], [4.48, 6.289, 23.247], [5.631, 1.037, 23.675], [3.098, 6.217, 19.472], [4.938, 9.46, 18.853], [8.441, 8.037, 23.625], [3.393, 2.802, 11.554], [8.966, 6.144, 19.367], [7.283, 5.721, 15.88], [2.798, 8.001, 14.444], [10.076, 2.668, 12.224], [2.038, -0.527, 17.916], [8.617, 4.384, 15.53], [2.23, 4.586, 16.896], [5.884, 4.742, 18.684], [1.688, 2.479, 10.629], [1.089, 8.109, 15.573], [0.655, 4.147, 14.179], [9.594, 1.1, 18.908], [7.98, 0.338, 13.128], [10.324, 6.34, 14.278], [8.17, 7.229, 15.28], [6.778, 9.492, 14.392], [3.248, 1.287, 14.67]]}, "run_times": ["melt and quench of 2 cells with the learned potential PET-MAD, 64 runs (161 atoms): 1,964 to 5,217 s each on 4 vCPUs (AMD EPYC, Intel Xeon).", "r²SCAN relaxation, 127 runs (161 atoms): 102 to 968 s each on 16 vCPUs (AMD EPYC, Intel Xeon).", "HSE06 single point, 4 runs (161 atoms): 380 to 702 s each on 16 vCPUs (AMD EPYC, Intel Xeon)."]}